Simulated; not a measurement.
{"formula": "La2ScPd3Sn4", "space_group": "P-4m2", "property": "plasma frequency and Fermi velocity", "method": {"name": "r²SCAN", "program": "The DFT code and BoltzTraP2 26.3.1", "known_error": "In our tests on 28 metals, its plasma frequencies missed the measured ones by 13% in the median and were mostly too high, most of all in the magnets Fe and FeSn, at 1.7 and 2.6 times the measured."}, "notes": ["BoltzTraP2 interpolated the bands from 576 irreducible k-points. The sums over the Fermi surface are at 300 K, without spin–orbit coupling. The plasma frequency is Drude's, unscreened. All electrons are taken to have one mean free path λ, which isn't calculated. Correlations that make electrons heavier are left out."], "values": {"plasma_frequency_eV": 3.28, "rms_fermi_velocity_1e5_m_per_s": 4.87, "resistivity_times_mean_free_path_1e-16_ohm_m2": 23.8, "lowest_plasma_frequency_eV": 1.48, "highest_plasma_frequency_eV": 3.87, "resistivity_times_mean_free_path_along_best_axis_1e-16_ohm_m2": 17.4, "resistivity_times_mean_free_path_along_worst_axis_1e-16_ohm_m2": 93.5}, "structure": {"cell": {"a": 4.458, "c": 11.941}, "sites": [["La", "2g", 0, 0.5, 0.2612], ["Sc", "1a", 0, 0, 0], ["Pd", "1b", 0.5, 0.5, 0], ["Pd", "2g", 0, 0.5, 0.6285], ["Sn", "1c", 0.5, 0.5, 0.5], ["Sn", "1d", 0, 0, 0.5], ["Sn", "2g", 0, 0.5, 0.8508]], "relaxed_in": "r²SCAN", "starting_structure": "a calculated one from the Alexandria database"}, "ground_state": {"method": "r²SCAN", "program": "dft", "energy_above_hull_meV_per_atom": 49, "magnetic_order": "none"}, "notes_on_the_results": {"notes": ["The plasma frequency is 3.87 eV in the ab plane and 1.48 along c, with a root mean square of 3.28. On their own k-mesh, these sums have 0.41 states per eV and atom at the Fermi level.", "The resistivity times λ is 17.4 × 10⁻¹⁶ Ω m² in the ab plane and 93.5 along c, with a harmonic mean of 23.8."]}, "run_times": {"this_property": ["r²SCAN single point with band energies (10 atoms, 196 k-points, bands at 45 k-points): 29 s on 4 vCPUs (AMD EPYC).", "r²SCAN single point with band energies, 6 runs (10 atoms, 196 k-points): from 15 s (bands at 98 k-points) to 41 s (bands at 320 k-points) on 16 vCPUs, summing to 3.2 min.", "BoltzTraP2, band interpolation and Boltzmann transport, 4 runs (10 atoms, 7 bands): from 5 s (45 irreducible k-points) to 8 s (576 irreducible k-points) on 4 vCPUs (AMD EPYC), summing to 23 s.", "Together these used 55 vCPU-minutes."]}}